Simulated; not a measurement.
{"formula": "Na2CeSc2Se6", "space_group": "C2/m", "property": "orbital make-up of the electronic states", "method": {"name": "r²SCAN+rVV10, with Löwdin's projections of the states", "program": "our DFT code", "known_error": "In our tests on 61 crystals, our DFT code and VASP agreed within 0.05 eV on a centre and 1 point on a share nine times in ten, but another choice of orbitals often changes a share by 10 to 60% of itself, and typically moves a centre by 0.1 eV, or by 0.3 for an early metal's d and 0.7 for a metal's p."}, "notes": ["Our DFT code projects the states on free atoms' orbitals, made orthogonal by Löwdin's method, and our own script averages over energy, so counts and shares are approximate.", "A shell's centre is the mean energy of the middle 80% of its filled states, over all its element's atoms, and its marks are the means around their 10% and 90% points. Its count includes its share of the bonds, so a formally empty shell has one too.", "The shares of the highest filled and the lowest empty state are means over any states that are degenerate with them. Those within 0.3 eV can differ, since a flatter band nearby can outweigh that state.", "The rest of the states lies in shells that aren't named, such as most elements' outer s, or in no orbital, as between the atoms. Most metals' empty p shells aren't projected on, so their neighbours' counts and shares take in part of that weight.", "The d shells of Ce and Sc are wide enough to take in part of the neighbours' states, so their weight in the filled states can be too high.", "These states are calculated without spin–orbit coupling, which would split Ce 4f and Se 4p.", "The remaining notes are on the crystal's structure and ground state.", "r²SCAN leaves the 4f electron of trivalent Ce at the Fermi level, which can make an insulator a metal. A partly filled 4f shell has several states in r²SCAN, and a calculation can end in one that is up to 0.1 eV per atom above the lowest."], "caution": "The crystal's structure or ground state is in some doubt; see the notes after the results.", "values": {"filled_shells": {"Ce 5d": {"electrons_per_atom": 2.2, "centre_eV": null, "lower_mark_eV": null, "upper_mark_eV": -1.1}, "Ce 4f": {"electrons_per_atom": 1.0, "centre_eV": -0.66, "lower_mark_eV": -1.8, "upper_mark_eV": -0.2}, "Sc 3d": {"electrons_per_atom": 1.6, "centre_eV": null, "lower_mark_eV": null, "upper_mark_eV": -0.9}, "Se 4p": {"electrons_per_atom": 4.7, "centre_eV": -1.63, "lower_mark_eV": -2.9, "upper_mark_eV": -0.5}}, "shares_within_0.3_eV_of_the_valence_band_top_percent": {"Se 4p": 79, "Ce 4f": 16, "Sc 3d": 2, "Ce 5d": 1, "the rest": 2}, "shares_within_0.3_eV_of_the_conduction_band_bottom_percent": {"Ce 4f": 95, "Se 4p": 2, "Sc 3d": 2, "the rest": 1}, "shares_of_the_highest_filled_state_percent": {"Se 4p": 72, "Ce 4f": 27, "the rest": 1}, "shares_of_the_lowest_empty_state_percent": {"Ce 4f": 98, "Sc 3d": 1}}, "structure": {"cell": {"a": 6.859, "b": 11.978, "c": 7.225, "beta": 108.27}, "sites": [["Na", "4g", 0, 0.1638, 0], ["Ce", "2c", 0, 0, 0.5], ["Sc", "4h", 0, 0.333, 0.5], ["Se", "4i", 0.2732, 0, 0.276], ["Se", "8j", 0.2454, 0.1731, 0.7234]], "relaxed_in": "r²SCAN+rVV10", "starting_structure": "a calculated one from the Alexandria database"}, "ground_state": {"method": "r²SCAN+rVV10", "program": "our DFT code", "energy_above_hull_meV_per_atom": 55, "magnetic_order": "none"}, "notes_on_the_results": {"notes": ["Part of Ce 5d lies far down, among the s bands, which pull its lower mark down to −11.7 eV, and can pull its centre too, which comes out at −3.09 eV, so neither is given as a value.", "Part of Sc 3d lies far down, among the s bands, which pull its lower mark down to −7.4 eV, and can pull its centre too, which comes out at −1.85 eV, so neither is given as a value.", "Energies are from the valence-band top, and states are counted down to −12 eV, or −17 for Ce 5d, Sc 3d and Se 4p. A shell may have gaps between its marks, so its centre is a mean and needn't be a level. Weight in a distant band can pull a mark far out, and the centre too.", "The remaining notes are on the crystal's structure and ground state.", "At its size, the gap in r²SCAN+rVV10 is typically 20 to 40% too narrow, by our tests, and can be under half the real one.", "Its Ce comes out tetravalent, with no moment, which is doubtful in a compound without N, O, F or Cl: in our tests Ce was trivalent in all 30 such compounds that had a gap and a measured structure, though most of their formulas ask for that. So the real crystal, if it exists, may have moments on Ce, and then a narrower gap or none, whatever the method's usual error."]}, "run_times": {"this_property": ["Our DFT code, r²SCAN+rVV10 single point with density of states (11 atoms, 100 k-points, 800-point k-mesh for the density of states): 42 s on 16 vCPUs (Intel Xeon)."]}}